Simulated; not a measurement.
{"formula": "Sr3Sn13", "space_group": "Amm2", "property": "plasma frequency and Fermi velocity", "method": {"name": "r²SCAN", "program": "The DFT code and BoltzTraP2 26.3.1", "known_error": "In our tests on 28 metals, its plasma frequencies missed the measured ones by 13% in the median and were mostly too high, most of all in the magnets Fe and FeSn, at 1.7 and 2.6 times the measured."}, "notes": ["BoltzTraP2 interpolated the bands from 1379 irreducible k-points. The sums over the Fermi surface are at 300 K, without spin–orbit coupling. The plasma frequency is Drude's, unscreened. All electrons are taken to have one mean free path λ, which isn't calculated. Correlations that make electrons heavier are left out.", "The remaining notes are on the crystal's structure and ground state.", "r²SCAN puts grey tin, the reference for Sn, about 0.1 eV per atom too far below white tin, the metal (against the real difference in Mehl et al., arXiv:2010.07168). So a metal's formation energy can be about 0.1 eV too high for each Sn atom, as our fit to measured intermetallics also finds, with a wide scatter. That changes its energy above the hull only where elemental Sn is a competing phase."], "values": {"plasma_frequency_eV": 3.5, "rms_fermi_velocity_1e5_m_per_s": 5.62, "resistivity_times_mean_free_path_1e-16_ohm_m2": 25.2, "lowest_plasma_frequency_eV": 2.55, "highest_plasma_frequency_eV": 4.84, "resistivity_times_mean_free_path_along_best_axis_1e-16_ohm_m2": 14.8, "resistivity_times_mean_free_path_along_worst_axis_1e-16_ohm_m2": 39.4}, "structure": {"cell": {"a": 11.2, "b": 6.924, "c": 12.212}, "sites": [["Sr", "2a", 0, 0, 0], ["Sr", "4c", 0.2299, 0, 0.3401], ["Sn", "2a", 0, 0, 0.529], ["Sn", "2b", 0.5, 0, 0.1169], ["Sn", "2b", 0.5, 0, 0.5186], ["Sn", "4c", 0.2548, 0, 0.8209], ["Sn", "4d", 0, 0.2172, 0.7396], ["Sn", "4e", 0.5, 0.2244, 0.8175], ["Sn", "8f", 0.2582, 0.2227, 0.6004]], "relaxed_in": "r²SCAN", "starting_structure": "a calculated one from the Alexandria database"}, "ground_state": {"method": "r²SCAN", "program": "dft", "energy_above_hull_meV_per_atom": 116, "magnetic_order": "none"}, "notes_on_the_results": {"notes": ["The plasma frequency is 4.84 eV along a, 2.60 along b and 2.55 along c, with a root mean square of 3.50. On their own k-mesh, these sums have 0.44 states per eV and atom at the Fermi level.", "The resistivity times λ is 14.8 × 10⁻¹⁶ Ω m² along a, 38.5 along b and 39.4 along c, with a harmonic mean of 25.2."]}, "run_times": {"this_property": ["r²SCAN single point with band energies, 9 runs (16 atoms, 108 k-points): from 19 s (bands at 40 k-points) to 3.2 min (bands at 1,379 k-points) on 16 vCPUs (AMD EPYC), summing to 11 min.", "BoltzTraP2, band interpolation and Boltzmann transport, 5 runs (16 atoms, 7 bands): from 4 s (40 irreducible k-points) to 12 s (1,379 irreducible k-points) on 4 vCPUs (Intel Xeon), summing to 33 s.", "Together these used 3.0 vCPU-hours."]}}